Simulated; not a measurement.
{"series": "Wet etching by HCl, with 3 further water molecules: Si–SiH₃, with OH or SiH₃ on the centre", "what_changes": "the number of SiH₃ groups on the centre", "about": "These values are gathered from the members' own records, and the series may have further members that aren't given here. A pair of members is compared in the methods that have both. The methods disagree on it if two put it in opposite orders, each by more than any stated margin, and it's otherwise too close to tell if one is within that margin. Signs are counted likewise. A percentage is null where the mean size is within the margin. Agreement between methods doesn't show that they're right.", "quantities": [{"quantity": "the free-energy barrier at 25 °C, in kJ/mol, as the largest rise from the separate reactants, their complex or an intermediate", "methods_and_checks": ["Each cluster is a free molecule, whose name gives the bond that breaks after a dash, or as atoms 1 and 2 of its SMILES, and one step's rate isn't a film's etch rate. The functionals' values are def2-TZVPD single points by PySCF 2.15.1, in SMD water unless another continuum is named, on B3LYP-D4's structures, which a learned potential proposed, and with B3LYP-D4's vibrations. Any CCSD(T) is Psi4 1.11's DLPNO, with MP2's correction to the basis limit and ωB97M-V's solvation. The separate reactants are the cluster alone, and the etchant with its waters, each at 1 mol/L but for water, which is pure. Every method's barrier is along the path whose top is the lowest found by ωB97M-V, though it may start from a minimum beside that path, and every method's highest free energy is on that same path, which needn't be the lowest by the other methods. These calculations missed their check against measurements. ωB97M-V's barriers are 13 kJ/mol (17%) off on average for molecules in water, and order 49 of 53 clearly different pairs rightly, but its differences are about as far off as the measured ones are large. Against films' etch rates it's 27 kJ/mol (30%) off for Si, Ge and their compounds, and 44 (54%) too low for metals' oxides. It orders only 24 of 35 clear pairs of films rightly, and wrongly makes nitride faster than silica in dilute HF, and Ge slower than Si in H₂O₂.", "The etchant's parts start together, and the cost of bringing them together from a dilute bath is left out."], "members": [{"member": "Si(OH)₃–SiH₃", "note": "Direct. Its zero leaves out the coming together of Cl⁻ and H₃O⁺ from a dilute bath, whose free energy is +22 kJ/mol by ωB97M-V at 1 mol/L, from three waters round each.", "ωB97M-V": 120.7, "PBE0-D3(BJ)": 122.3, "r²SCAN-D4": 125.2, "LC-ωPBE-D3(BJ)": 132.9, "CCSD(T)": 129.8, "ωB97M-V in C-PCM": 126.3}, {"member": "Si(SiH₃)(OH)₂–SiH₃", "note": "Direct. Its zero leaves out the coming together of Cl⁻ and H₃O⁺ from a dilute bath, whose free energy is +22 kJ/mol by ωB97M-V at 1 mol/L, from three waters round each.", "ωB97M-V": 106.4, "PBE0-D3(BJ)": 108.1, "r²SCAN-D4": 110.4, "LC-ωPBE-D3(BJ)": 119.4, "CCSD(T)": 115.4, "ωB97M-V in C-PCM": 112.9}, {"member": "Si(SiH₃)₂(OH)–SiH₃", "note": "Direct. Its zero leaves out the coming together of Cl⁻ and H₃O⁺ from a dilute bath, whose free energy is +22 kJ/mol by ωB97M-V at 1 mol/L, from three waters round each.", "ωB97M-V": 120.3, "PBE0-D3(BJ)": 122.1, "r²SCAN-D4": 128.2, "LC-ωPBE-D3(BJ)": 131.8, "CCSD(T)": 128.6, "ωB97M-V in C-PCM": 132.5}], "agreement": {"margin": 4.0, "all methods": {"on_each_member's_sign": {"agree": 3, "disagree": 0}, "on_each_pair's_order": {"agree": 2, "disagree": 0, "too_close_to_tell": 1}}, "PBE0-D3(BJ) against ωB97M-V": {"on_each_member's_sign": {"agree": 3, "disagree": 0}, "on_each_pair's_order": {"agree": 2, "disagree": 0, "too_close_to_tell": 1}, "mean_difference": 1.7, "mean_absolute_difference_as_percent_of_the_mean_size": 1.5, "mean_absolute_difference_in_changes_between_members_as_percent_of_their_mean_size": 1.4}, "r²SCAN-D4 against ωB97M-V": {"on_each_member's_sign": {"agree": 3, "disagree": 0}, "on_each_pair's_order": {"agree": 2, "disagree": 0, "too_close_to_tell": 1}, "mean_difference": 5.47, "mean_absolute_difference_as_percent_of_the_mean_size": 4.7, "mean_absolute_difference_in_changes_between_members_as_percent_of_their_mean_size": 27.3}, "LC-ωPBE-D3(BJ) against ωB97M-V": {"on_each_member's_sign": {"agree": 3, "disagree": 0}, "on_each_pair's_order": {"agree": 2, "disagree": 0, "too_close_to_tell": 1}, "mean_difference": 12.2, "mean_absolute_difference_as_percent_of_the_mean_size": 10.6, "mean_absolute_difference_in_changes_between_members_as_percent_of_their_mean_size": 10.5}, "CCSD(T) against ωB97M-V": {"on_each_member's_sign": {"agree": 3, "disagree": 0}, "on_each_pair's_order": {"agree": 2, "disagree": 0, "too_close_to_tell": 1}, "mean_difference": 8.8, "mean_absolute_difference_as_percent_of_the_mean_size": 7.6, "mean_absolute_difference_in_changes_between_members_as_percent_of_their_mean_size": 5.6}, "ωB97M-V in C-PCM against ωB97M-V": {"on_each_member's_sign": {"agree": 3, "disagree": 0}, "on_each_pair's_order": {"agree": 2, "disagree": 0, "too_close_to_tell": 1}, "mean_difference": 8.1, "mean_absolute_difference_as_percent_of_the_mean_size": 7.0, "mean_absolute_difference_in_changes_between_members_as_percent_of_their_mean_size": 46.2}}}, {"quantity": "the path's highest free energy above the separate reactants at 25 °C, in kJ/mol", "methods_and_checks": ["Each cluster is a free molecule, whose name gives the bond that breaks after a dash, or as atoms 1 and 2 of its SMILES, and one step's rate isn't a film's etch rate. The functionals' values are def2-TZVPD single points by PySCF 2.15.1, in SMD water unless another continuum is named, on B3LYP-D4's structures, which a learned potential proposed, and with B3LYP-D4's vibrations. Any CCSD(T) is Psi4 1.11's DLPNO, with MP2's correction to the basis limit and ωB97M-V's solvation. The separate reactants are the cluster alone, and the etchant with its waters, each at 1 mol/L but for water, which is pure. Every method's barrier is along the path whose top is the lowest found by ωB97M-V, though it may start from a minimum beside that path, and every method's highest free energy is on that same path, which needn't be the lowest by the other methods. These calculations missed their check against measurements. ωB97M-V's barriers are 13 kJ/mol (17%) off on average for molecules in water, and order 49 of 53 clearly different pairs rightly, but its differences are about as far off as the measured ones are large. Against films' etch rates it's 27 kJ/mol (30%) off for Si, Ge and their compounds, and 44 (54%) too low for metals' oxides. It orders only 24 of 35 clear pairs of films rightly, and wrongly makes nitride faster than silica in dilute HF, and Ge slower than Si in H₂O₂.", "The etchant's parts start together, and the cost of bringing them together from a dilute bath is left out."], "members": [{"member": "Si(OH)₃–SiH₃", "ωB97M-V": 120.7, "PBE0-D3(BJ)": 122.3, "r²SCAN-D4": 125.2, "LC-ωPBE-D3(BJ)": 132.9, "CCSD(T)": 129.8, "ωB97M-V in C-PCM": 126.3}, {"member": "Si(SiH₃)(OH)₂–SiH₃", "ωB97M-V": 106.4, "PBE0-D3(BJ)": 108.1, "r²SCAN-D4": 110.4, "LC-ωPBE-D3(BJ)": 119.4, "CCSD(T)": 115.4, "ωB97M-V in C-PCM": 112.9}, {"member": "Si(SiH₃)₂(OH)–SiH₃", "ωB97M-V": 120.3, "PBE0-D3(BJ)": 122.1, "r²SCAN-D4": 128.2, "LC-ωPBE-D3(BJ)": 131.8, "CCSD(T)": 128.6, "ωB97M-V in C-PCM": 132.5}], "agreement": {"margin": 4.0, "all methods": {"on_each_member's_sign": {"agree": 3, "disagree": 0}, "on_each_pair's_order": {"agree": 2, "disagree": 0, "too_close_to_tell": 1}}, "PBE0-D3(BJ) against ωB97M-V": {"on_each_member's_sign": {"agree": 3, "disagree": 0}, "on_each_pair's_order": {"agree": 2, "disagree": 0, "too_close_to_tell": 1}, "mean_difference": 1.7, "mean_absolute_difference_as_percent_of_the_mean_size": 1.5, "mean_absolute_difference_in_changes_between_members_as_percent_of_their_mean_size": 1.4}, "r²SCAN-D4 against ωB97M-V": {"on_each_member's_sign": {"agree": 3, "disagree": 0}, "on_each_pair's_order": {"agree": 2, "disagree": 0, "too_close_to_tell": 1}, "mean_difference": 5.47, "mean_absolute_difference_as_percent_of_the_mean_size": 4.7, "mean_absolute_difference_in_changes_between_members_as_percent_of_their_mean_size": 27.3}, "LC-ωPBE-D3(BJ) against ωB97M-V": {"on_each_member's_sign": {"agree": 3, "disagree": 0}, "on_each_pair's_order": {"agree": 2, "disagree": 0, "too_close_to_tell": 1}, "mean_difference": 12.2, "mean_absolute_difference_as_percent_of_the_mean_size": 10.6, "mean_absolute_difference_in_changes_between_members_as_percent_of_their_mean_size": 10.5}, "CCSD(T) against ωB97M-V": {"on_each_member's_sign": {"agree": 3, "disagree": 0}, "on_each_pair's_order": {"agree": 2, "disagree": 0, "too_close_to_tell": 1}, "mean_difference": 8.8, "mean_absolute_difference_as_percent_of_the_mean_size": 7.6, "mean_absolute_difference_in_changes_between_members_as_percent_of_their_mean_size": 5.6}, "ωB97M-V in C-PCM against ωB97M-V": {"on_each_member's_sign": {"agree": 3, "disagree": 0}, "on_each_pair's_order": {"agree": 2, "disagree": 0, "too_close_to_tell": 1}, "mean_difference": 8.1, "mean_absolute_difference_as_percent_of_the_mean_size": 7.0, "mean_absolute_difference_in_changes_between_members_as_percent_of_their_mean_size": 46.2}}}, {"quantity": "the free energy of the whole reaction with the neutral reagent, between separate molecules with no explicit water at 25 °C, in kJ/mol", "methods_and_checks": ["Each cluster is a free molecule, whose name gives the bond that breaks after a dash, or as atoms 1 and 2 of its SMILES, and one step's rate isn't a film's etch rate. The functionals' values are def2-TZVPD single points by PySCF 2.15.1, in SMD water unless another continuum is named, on B3LYP-D4's structures, which a learned potential proposed, and with B3LYP-D4's vibrations. Any CCSD(T) is Psi4 1.11's DLPNO, with MP2's correction to the basis limit and ωB97M-V's solvation. The separate reactants are the cluster alone, and the etchant with its waters, each at 1 mol/L but for water, which is pure.", "Against eight measured equilibria, ωB97M-V's net reactions are 28 kJ/mol (109%) too favourable for the four in which HF replaces a borate's OH, and 6 (47%) off on average for the rest."], "members": [{"member": "Si(OH)₃–SiH₃", "ωB97M-V": -119.9, "PBE0-D3(BJ)": -105.2, "r²SCAN-D4": -115.1, "LC-ωPBE-D3(BJ)": -107.9, "CCSD(T)": -115.4, "ωB97M-V in C-PCM": -118.4}, {"member": "Si(SiH₃)(OH)₂–SiH₃", "ωB97M-V": -124.2, "PBE0-D3(BJ)": -107.9, "r²SCAN-D4": -117.3, "LC-ωPBE-D3(BJ)": -111.2, "CCSD(T)": -119.1, "ωB97M-V in C-PCM": -122.8}, {"member": "Si(SiH₃)₂(OH)–SiH₃", "ωB97M-V": -106.4, "PBE0-D3(BJ)": -89.3, "r²SCAN-D4": -97.9, "LC-ωPBE-D3(BJ)": -92.4, "CCSD(T)": -100.8, "ωB97M-V in C-PCM": -104.5}], "agreement": {"margin": 4.0, "all methods": {"on_each_member's_sign": {"agree": 3, "disagree": 0}, "on_each_pair's_order": {"agree": 2, "disagree": 0, "too_close_to_tell": 1}}, "PBE0-D3(BJ) against ωB97M-V": {"on_each_member's_sign": {"agree": 3, "disagree": 0}, "on_each_pair's_order": {"agree": 2, "disagree": 0, "too_close_to_tell": 1}, "mean_difference": 16.0, "mean_absolute_difference_as_percent_of_the_mean_size": 13.7, "mean_absolute_difference_in_changes_between_members_as_percent_of_their_mean_size": 13.5}, "r²SCAN-D4 against ωB97M-V": {"on_each_member's_sign": {"agree": 3, "disagree": 0}, "on_each_pair's_order": {"agree": 2, "disagree": 0, "too_close_to_tell": 1}, "mean_difference": 6.73, "mean_absolute_difference_as_percent_of_the_mean_size": 5.8, "mean_absolute_difference_in_changes_between_members_as_percent_of_their_mean_size": 20.8}, "LC-ωPBE-D3(BJ) against ωB97M-V": {"on_each_member's_sign": {"agree": 3, "disagree": 0}, "on_each_pair's_order": {"agree": 2, "disagree": 0, "too_close_to_tell": 1}, "mean_difference": 13.0, "mean_absolute_difference_as_percent_of_the_mean_size": 11.1, "mean_absolute_difference_in_changes_between_members_as_percent_of_their_mean_size": 11.2}, "CCSD(T) against ωB97M-V": {"on_each_member's_sign": {"agree": 3, "disagree": 0}, "on_each_pair's_order": {"agree": 2, "disagree": 0, "too_close_to_tell": 1}, "mean_difference": 5.07, "mean_absolute_difference_as_percent_of_the_mean_size": 4.3, "mean_absolute_difference_in_changes_between_members_as_percent_of_their_mean_size": 6.2}, "ωB97M-V in C-PCM against ωB97M-V": {"on_each_member's_sign": {"agree": 3, "disagree": 0}, "on_each_pair's_order": {"agree": 3, "disagree": 0}, "mean_difference": 1.6, "mean_absolute_difference_as_percent_of_the_mean_size": 1.4, "mean_absolute_difference_in_changes_between_members_as_percent_of_their_mean_size": 2.8}}}]}